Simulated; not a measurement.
{"formula": "Ag8GeS6", "space_group": "Pna2_1", "property": "an insulator's optical gap, which is its quasiparticle gap less the exciton's binding", "method": {"name": "G₀W₀ with the Wannier–Mott model, starting from the crystal as relaxed in r²SCAN", "program": "dft", "as_run": ["Optical gap by G₀W₀, with the Wannier–Mott model in place of the Bethe–Salpeter equation, in the DFT code, from r²SCAN's states on its structure from r²SCAN. Spin–orbit coupling, phonons and the ions' screening are left out."], "by_quantity": ["optical gap: G₀W₀ and the Wannier–Mott model, for the lowest exciton, which may be dark or indirect; with the binding by the Wannier–Mott model"], "in_general": "The lowest singlet exciton's binding energy is taken off G₀W₀'s gap from r²SCAN. Spin–orbit coupling, phonons and the ions' screening are left out. The result missed 45 measured optical gaps above 3 eV by 0.4 eV on average, against HSE06's 0.8. It averaged 0.3 eV too low above 5 eV. Those tests extrapolated the basis, where this calculation takes the DFT code's correction for it, and their errors needn't hold where compact d or f levels form a band edge. The DFT code calculates the quasiparticle levels and solves the equation. Our own scripts extrapolate both in k-points, apply the DFT code's correction for the incomplete basis, subtract the binding from the gap, and use the Wannier–Mott formula for an exciton that is too wide.", "caveats": ["No parameter was fitted to measurement, but r²SCAN is G₀W₀'s usual start here because it came nearest to measured gaps in tests, which may have included this crystal."]}, "notes": ["Optical gap by G₀W₀, with the Wannier–Mott model in place of the Bethe–Salpeter equation, in the DFT code, from r²SCAN's states on its structure from r²SCAN. Spin–orbit coupling, phonons and the ions' screening are left out."], "caution": "Some of these results are doubtful; see the notes after them.", "structure": {"cell": {"a": 15.187, "b": 7.489, "c": 10.618}, "sites": [["Ag", "4a", 0.0137, 0.0175, 0], ["Ag", "4a", 0.059, 0.2337, 0.2236], ["Ag", "4a", 0.0683, 0.5725, 0.9048], ["Ag", "4a", 0.0911, 0.6064, 0.5825], ["Ag", "4a", 0.1324, 0.2698, 0.7582], ["Ag", "4a", 0.2234, 0.0057, 0.9714], ["Ag", "4a", 0.2305, 0.8765, 0.5755], ["Ag", "4a", 0.2407, 0.6353, 0.7945], ["Ge", "4a", 0.1234, 0.7317, 0.2372], ["S", "4a", 0.004, 0.7274, 0.1164], ["S", "4a", 0.1139, 0.8259, 0.7549], ["S", "4a", 0.1204, 0.2709, -0.0056], ["S", "4a", 0.1217, 0.4942, 0.3631], ["S", "4a", 0.1276, 0.9727, 0.3612], ["S", "4a", 0.2402, 0.7286, 0.1125]], "relaxed_in": "r²SCAN", "starting_structure": "a measured one from the Crystallography Open Database"}, "values": {"optical_gap_by_G₀W₀_and_the_Wannier–Mott_model_in_eV": "1.6 (with the binding by the Wannier–Mott model)", "energy_of_the_lowest_direct_exciton_by_G₀W₀_and_the_Wannier–Mott_model_in_eV": 1.6, "excess_of_the_least_direct_gap_over_the_band_gap_by_G₀W₀_before_the_exciton_in_eV": 0, "binding_energy_of_the_exciton_that_the_optical_gap_counts_in_eV": "0.03 (by the Wannier–Mott model)", "band_gap_by_G₀W₀_before_the_exciton_in_eV": 1.63, "is_found_to_have_a_dark_or_weak_lowest_exciton_with_no_bright_line_within_0.4_eV_(counted_as_no_if_its_brightness_isn't_calculated)": false}, "notes_on_the_results": {"notes": ["Band gap by G₀W₀: 1.63 eV, direct, at Γ.", "The bands' curvature at r²SCAN's least direct gap suggests an exciton with a radius of 26 Å, too wide for the equation's k-meshes, so the equation wasn't tried. The Wannier–Mott model stands in, with r²SCAN's masses and an electronic permittivity of 7.98 by perturbation theory. It gives a binding energy of 0.03 eV. The exciton's brightness isn't calculated.", "Optical gap: 1.60 eV, with a numerical error of about 0.25 eV. That error's share from the basis isn't measured for this crystal, but is taken as 40% of G₀W₀'s correction for it, and at least 0.25 eV.", "The compact d levels of Ag converge very slowly with the basis in GW, so where they form a band edge, the gap rests on the DFT code's correction for that basis, and may be off by a few tenths of an eV."], "on_the_method": {"caveats": ["The bands' curvature at r²SCAN's least direct gap suggests an exciton with a radius of 26 Å, too wide for the equation's k-meshes, so the equation wasn't tried. The Wannier–Mott model stands in, with r²SCAN's masses and an electronic permittivity of 7.98 by perturbation theory. It gives a binding energy of 0.03 eV.", "The compact d levels of Ag converge very slowly with the basis in GW, so where they form a band edge, the gap rests on the DFT code's correction for that basis, and may be off by a few tenths of an eV."], "uncertainty_of_the_calculation": {"optical gap": "0.25 eV"}}}, "run_times": {"this_calculation": ["G₀W₀@r²SCAN quasiparticle energies with their ground state (60 atoms, 2 k-points, 3,146 bands, 100 eV screening cutoff): 93 s on 16 vCPUs (AMD EPYC).", "G₀W₀@r²SCAN quasiparticle energies with their ground state, 2 runs (60 atoms, 3,146 bands, 100 eV screening cutoff): 8.2 min (4 k-points) and 17 min (8 k-points) on 60 vCPUs (Intel Xeon).", "G₀W₀@r²SCAN quasiparticle energies without the basis correction, with their ground state (60 atoms, 8 k-points, 3,146 bands, 100 eV screening cutoff): 12 min on 60 vCPUs (Intel Xeon).", "G₀W₀@r²SCAN quasiparticle energies with the basis correction, with their ground state (60 atoms, 8 k-points, 1,946 bands, 100 eV screening cutoff): 2.3 min on 60 vCPUs (Intel Xeon).", "r²SCAN single point with band energies, 2 runs (60 atoms): 47 s (24 k-points, bands at 1 k-point) and 6.1 min (36 k-points, bands at 53 k-points) on 16 vCPUs (AMD EPYC).", "r²SCAN DFPT permittivity and Born charges with their ground state (60 atoms, 54 k-points): 2.4 h on 32 vCPUs (AMD EPYC).", "Together these used 119 vCPU-hours."]}}